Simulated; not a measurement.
{"material": "amorphous SiO₂/largely crystalline HfO₂ with an oxide layer of 75% Sn and 25% Nd", "family": "dipole layers between amorphous silica and largely crystalline hafnia", "design": {"dopant": "Sn", "codopant": "Nd", "share": 25}, "added_cations_1e14_per_cm2": {"Nd": 1.81, "Sn": 5.44}, "method": "Learned potentials made this structure. NEP89 quenched the two films, and PET-MAD relaxed them, and then, with every mass set to 25 u, melted the middle of the stack at 5000 K, held it at 3200 K for 4.5 ps, cooled it to 1400 K in 9 ps and then to 100 K, and relaxed it. r²SCAN in our DFT code at 500 eV (PAW, Γ point, dipole correction) then relaxed it for up to 12 steps, towards 0.12 eV/Å. Atoms tagged 0 stayed where the potentials put them, and those tagged 2 moved as one body. The undoped stacks' and crystalline oxides' values were calculated beforehand in our DFT code, with the same PAW files. A threshold shift is the vacuum step of a blank, which is the same stack with a layer of HfO₂, less this stack's. The learned potential is poor for open 4f shells, so it melted La in place of Nd, and only the DFT relaxation tells the two apart. There Nd is trivalent, with its 4f electrons held in the core, so their levels are left out of the gap.", "check_against_measurements": "This method missed its check: for six elements, differences between mean shifts were 0.32 V off, where 0.25 was allowed and predicting no change gives 0.44. That supports a large change's direction, and not its size. The other quantities are unchecked. No measured shift was compared for Nd. No measured shift was compared for Sn.", "limits": "There is no silicon channel, gate metal or fixed charge, and the layer was put at the interface by hand. The potentials have no explicit long-range electrostatics. PET-MAD's energies favour large dipoles more than r²SCAN's do, so it probably exaggerates differences between layers. The slab's free faces can set its gap. The melt's height is fixed by an assumed volume for each oxide, which the added thickness mostly repeats.", "note": "This is one small glass. Its step scatters from glass to glass by 0.6 to 1.2 V, depending on the layer, so only the mean of many is a prediction. A state's shares are as our DFT code divides it among the atoms, and another division would give other shares.", "caution": "Some of these results are doubtful; see the notes after them.", "zero_of_the_shifts": "The blank only adds HfO₂ to HfO₂, which should shift nothing, yet its vacuum step lies 0.26 ± 0.05 V from that of the stack with no layer, for an unknown cause. So the zero of these shifts is unsure by about that much, and those from the blank were mostly more negative than the measured ones. This layer's mean shift is negative from the blank and positive from the stack with no layer, so the calculation doesn't show which way it moves a threshold.", "threshold_shift_of_all_cells_V": {"mean": -0.174, "standard_error": 0.07, "cells": 122, "mean_from_the_stack_with_no_layer": 0.072}, "r2SCAN": {"vacuum_step_hafnia_less_silica_eV": -1.656, "slab_gap_eV": 2.933, "highest_filled_state_shares": {"O": 0.95, "Si": 0.03, "Hf": 0.0, "Sn": 0.0, "Nd": 0.01}, "lowest_empty_state_shares": {"O": 0.59, "Si": 0.03, "Hf": 0.06, "Sn": 0.31, "Nd": 0.01}, "threshold_shift_V": 0.287, "largest_force_left_eV_per_angstrom": 0.065, "dopants": {"Nd": {"effective_coordination_number": 6.13, "oxygen_bond_angstrom": 2.408, "share_of_its_oxygens_on_Si": 0.55, "share_of_its_oxygens_on_Hf": 0.45}, "Sn": {"effective_coordination_number": 4.63, "oxygen_bond_angstrom": 2.002, "share_of_its_oxygens_on_Si": 0.48, "share_of_its_oxygens_on_Hf": 0.56}}, "Si_O_Si_bridges": 39, "oxygens_on_one_Si": 18, "O_O_bonds": 0}, "structure_from_the_learned_potentials": {"cell_angstrom": [10.5, 10.5, 29.0], "elements": "O O Si O O O O Si Si O O Si O O O Si O O Si Si Si O O Si O O O Si O O Si Si O O O O O Si Si O O O Si Si O O Si O O Si O O O O O O O O O Si O Si Si O O O O Si Si O O Si Hf O O O Hf Hf O O O Hf O Hf O Hf Hf O O Hf Hf O O O O Hf O O O O Hf Hf O Hf Hf O O O O O O O O O Hf Hf Hf Hf O O O O O Hf O O Hf O O O O Hf O O O Hf Hf O O O Hf O O O Sn O O O Nd Nd O O O O O Sn Sn O O O O Sn Sn O Sn O O", "tags": "10001011101011000110110111110011001110110101000100010101111001010000100011221212111121222222212221121212211211221112122212211111111212221122122111111111111111111111111", "positions_angstrom": [[7.384, 2.852, 13.032], [0.514, 7.755, 7.866], [7.578, 5.099, 5.904], [5.448, 2.96, 7.259], [9.83, 1.631, 11.101], [6.96, 9.418, 5.687], [7.882, 7.507, 11.913], [7.156, 4.382, 12.513], [3.309, 0.152, 9.412], [1.35, 4.02, 5.32], [10.035, 9.09, 14.476], [0.034, 3.964, 6.304], [2.305, 0.178, 10.707], [0.292, 8.871, 11.499], [3.249, 5.728, 5.55], [6.077, 6.374, 8.158], [7.47, 6.648, 5.331], [9.729, 6.035, 9.492], [8.93, 1.701, 9.798], [3.808, 7.034, 6.314], [4.48, 3.673, 11.252], [4.388, 2.408, 12.283], [5.039, 7.69, 5.486], [3.826, 2.417, 13.854], [2.998, 4.321, 11.374], [9.048, 3.349, 9.391], [7.385, 1.202, 10.188], [6.594, 7.714, 10.878], [6.71, 7.757, 7.591], [0.316, 5.029, 7.496], [6.431, 10.489, 9.588], [1.469, 9.935, 11.919], [4.504, 6.445, 7.688], [2.979, 3.756, 7.391], [4.824, 10.27, 9.919], [2.597, 9.256, 12.923], [8.435, 4.694, 11.544], [4.164, 3.02, 8.216], [9.471, 4.64, 10.296], [4.553, 3.662, 14.616], [4.05, 3.232, 5.068], [1.896, 5.933, 9.363], [5.555, 2.891, 5.652], [0.991, 6.06, 14.766], [9.461, 0.794, 8.498], [3.743, 1.508, 8.624], [9.966, 0.881, 6.969], [7.028, 9.084, 10.099], [0.534, 10.145, 6.656], [2.902, 4.169, 5.8], [2.411, 9.718, 8.396], [6.415, 6.489, 9.748], [6.595, 4.036, 5.14], [5.745, 4.546, 11.749], [0.008, 2.388, 6.692], [8.108, 7.354, 15.192], [5.138, 7.791, 11.556], [2.21, 6.694, 11.805], [0.482, 4.54, 11.079], [0.559, 6.25, 8.507], [9.084, 4.483, 5.739], [7.485, 5.861, 15.25], [1.488, 8.949, 7.31], [4.663, 3.612, 9.639], [8.576, 0.774, 6.159], [6.12, 1.372, 5.477], [6.996, 5.216, 7.44], [7.029, 0.372, 6.413], [1.913, 5.418, 10.909], [2.605, 8.134, 6.424], [6.599, 0.377, 8.038], [6.583, 7.89, 5.967], [2.201, 5.59, 18.279], [0.882, 1.968, 16.648], [6.511, 5.531, 23.924], [1.592, 0.283, 22.118], [4.271, 3.554, 19.848], [2.703, 9.03, 22.4], [0.178, 1.828, 19.659], [9.369, 3.781, 21.92], [8.732, 5.508, 20.088], [9.531, 7.38, 19.812], [6.916, 0.094, 15.012], [10.056, 3.593, 16.35], [4.069, 2.033, 23.889], [9.363, 0.285, 19.861], [0.116, 0.279, 23.506], [4.122, 0.283, 21.924], [9.317, 2.032, 23.88], [2.706, 2.032, 22.409], [7.953, 5.53, 22.396], [9.316, 5.535, 23.876], [6.512, 9.026, 23.925], [5.74, 3.915, 18.444], [1.26, 2.031, 23.932], [5.367, 0.277, 23.509], [4.119, 3.78, 21.925], [0.118, 9.261, 19.776], [0.51, 9.345, 17.018], [6.838, 3.778, 22.118], [1.776, 8.868, 18.602], [5.366, 7.278, 23.503], [10.439, 6.418, 13.566], [5.367, 3.779, 23.51], [7.955, 2.03, 22.402], [8.163, 8.976, 20.274], [2.482, 6.726, 14.591], [1.589, 3.781, 22.119], [5.506, 1.896, 20.023], [5.35, 0.661, 17.824], [9.366, 7.279, 21.913], [6.839, 0.279, 22.115], [0.792, 6.908, 19.061], [2.926, 2.045, 20.261], [9.511, 3.654, 19.693], [0.114, 3.78, 23.508], [6.829, 2.071, 18.457], [2.703, 5.532, 22.403], [1.258, 5.533, 23.926], [9.37, 0.284, 21.918], [7.988, 0.26, 18.319], [4.117, 7.278, 21.919], [6.512, 2.027, 23.929], [5.171, 10.361, 15.997], [8.159, 2.106, 20.255], [0.571, 4.146, 18.312], [1.754, 2.06, 18.392], [2.657, 0.264, 18.244], [3.014, 5.232, 20.046], [3.491, 9.247, 15.884], [4.947, 7.567, 14.289], [0.114, 7.28, 23.5], [2.827, 9.243, 20.293], [1.586, 7.281, 22.108], [4.069, 9.028, 23.875], [7.953, 9.029, 22.395], [4.23, 0.178, 19.768], [5.814, 8.545, 16.893], [6.837, 7.28, 22.107], [1.261, 9.027, 23.925], [4.242, 7.315, 16.092], [9.318, 9.031, 23.87], [4.067, 5.533, 23.88], [0.46, 6.561, 16.262], [3.639, 7.564, 12.862], [2.238, 2.4, 13.892], [5.505, 9.203, 19.745], [4.224, 1.076, 14.706], [0.216, 2.714, 12.861], [1.656, 0.078, 15.089], [8.579, 7.842, 17.988], [2.991, 7.471, 17.884], [0.81, 0.484, 12.949], [9.378, 2.232, 14.978], [6.07, 5.82, 16.115], [7.452, 1.933, 14.748], [5.041, 4.102, 16.497], [3.586, 5.445, 16.738], [8.644, 3.114, 17.988], [7.144, 5.4, 13.741], [0.81, 4.437, 14.973], [9.554, 8.036, 12.822], [6.945, 8.999, 18.485], [3.209, 3.411, 18.06], [9.663, 8.097, 16.204], [8.533, 4.804, 15.867], [6.449, 2.578, 16.358]]}, "structure_after_r2SCAN": {"cell_angstrom": [10.5, 10.5, 29.0], "elements": "O O Si O O O O Si Si O O Si O O O Si O O Si Si Si O O Si O O O Si O O Si Si O O O O O Si Si O O O Si Si O O Si O O Si O O O O O O O O O Si O Si Si O O O O Si Si O O Si Hf O O O Hf Hf O O O Hf O Hf O Hf Hf O O Hf Hf O O O O Hf O O O O Hf Hf O Hf Hf O O O O O O O O O Hf Hf Hf Hf O O O O O Hf O O Hf O O O O Hf O O O Hf Hf O O O Hf O O O Sn O O O Nd Nd O O O O O Sn Sn O O O O Sn Sn O Sn O O", "tags": "10001011101011000110110111110011001110110101000100010101111001010000100011221212111121222222212221121212211211221112122212211111111212221122122111111111111111111111111", "positions_angstrom": [[7.196, 2.648, 12.746], [0.514, 7.755, 7.866], [7.578, 5.099, 5.904], [5.448, 2.96, 7.259], [9.878, 1.736, 11.059], [6.96, 9.418, 5.687], [7.959, 7.432, 11.848], [7.156, 4.233, 12.392], [3.33, 0.145, 9.395], [1.35, 4.02, 5.32], [10.17, 9.052, 14.323], [0.034, 3.964, 6.304], [2.326, 0.205, 10.687], [0.329, 8.853, 11.377], [3.249, 5.728, 5.55], [6.077, 6.374, 8.158], [7.47, 6.648, 5.331], [9.736, 6.04, 9.489], [8.955, 1.73, 9.773], [3.808, 7.034, 6.314], [4.459, 3.695, 11.209], [4.378, 2.325, 12.073], [5.039, 7.69, 5.486], [3.982, 2.223, 13.678], [2.95, 4.287, 11.401], [9.087, 3.353, 9.292], [7.42, 1.204, 10.18], [6.679, 7.696, 10.839], [6.71, 7.757, 7.591], [0.316, 5.029, 7.496], [6.463, 10.491, 9.587], [1.455, 9.944, 11.851], [4.504, 6.445, 7.688], [2.979, 3.756, 7.391], [4.847, 10.251, 9.9], [2.578, 9.283, 12.886], [8.404, 4.614, 11.43], [4.164, 3.02, 8.216], [9.495, 4.613, 10.244], [4.637, 3.52, 14.405], [4.05, 3.232, 5.068], [1.911, 5.914, 9.324], [5.555, 2.891, 5.652], [1.215, 6.019, 14.539], [9.461, 0.794, 8.498], [3.743, 1.508, 8.624], [9.966, 0.881, 6.969], [7.079, 9.09, 10.098], [0.534, 10.145, 6.656], [2.902, 4.169, 5.8], [2.411, 9.718, 8.396], [6.431, 6.477, 9.739], [6.595, 4.036, 5.14], [5.7, 4.578, 11.763], [0.008, 2.388, 6.692], [8.261, 7.299, 14.873], [5.255, 7.791, 11.582], [2.395, 6.76, 11.66], [0.5, 4.571, 11.061], [0.559, 6.25, 8.507], [9.084, 4.483, 5.739], [7.65, 5.809, 15.125], [1.488, 8.949, 7.31], [4.637, 3.693, 9.604], [8.576, 0.774, 6.159], [6.12, 1.372, 5.477], [6.996, 5.216, 7.44], [7.029, 0.372, 6.413], [1.945, 5.452, 10.879], [2.605, 8.134, 6.424], [6.599, 0.377, 8.038], [6.583, 7.89, 5.967], [2.344, 5.447, 18.046], [0.922, 1.854, 16.407], [6.686, 5.397, 23.608], [1.767, 0.149, 21.802], [4.445, 3.419, 19.548], [2.878, 8.896, 22.084], [0.33, 1.735, 19.415], [9.544, 3.647, 21.604], [8.87, 5.383, 19.791], [9.688, 7.256, 19.505], [7.224, -0.083, 14.8], [10.156, 3.533, 16.117], [4.244, 1.899, 23.573], [9.563, 0.152, 19.549], [0.292, 0.145, 23.19], [4.297, 0.149, 21.608], [9.493, 1.898, 23.564], [2.881, 1.898, 22.093], [8.128, 5.396, 22.081], [9.491, 5.401, 23.56], [6.688, 8.892, 23.609], [5.899, 3.792, 18.131], [1.435, 1.897, 23.616], [5.543, 0.143, 23.193], [4.295, 3.646, 21.609], [0.31, 9.126, 19.482], [0.555, 9.33, 16.822], [7.014, 3.644, 21.802], [1.964, 8.771, 18.253], [5.542, 7.144, 23.187], [10.692, 6.431, 13.344], [5.542, 3.645, 23.194], [8.13, 1.896, 22.086], [8.332, 8.859, 19.965], [2.773, 6.615, 14.362], [1.765, 3.647, 21.803], [5.647, 1.739, 19.618], [5.611, 0.394, 17.38], [9.542, 7.145, 21.597], [7.014, 0.145, 21.799], [0.933, 6.796, 18.725], [3.089, 1.936, 19.969], [9.612, 3.514, 19.4], [0.29, 3.646, 23.192], [6.969, 1.877, 18.056], [2.878, 5.398, 22.087], [1.434, 5.399, 23.61], [9.546, 0.15, 21.602], [8.2, 0.121, 17.998], [4.292, 7.144, 21.603], [6.687, 1.893, 23.613], [5.35, 9.949, 15.496], [8.294, 1.961, 19.935], [0.693, 4.042, 18.055], [1.873, 1.98, 18.127], [2.772, 0.215, 17.988], [3.158, 5.082, 19.792], [3.418, 9.144, 15.971], [5.014, 8.144, 14.29], [0.289, 7.146, 23.184], [2.985, 9.122, 19.962], [1.761, 7.147, 21.792], [4.244, 8.894, 23.559], [8.128, 8.895, 22.079], [4.376, 0.051, 19.444], [5.959, 8.294, 16.709], [7.012, 7.146, 21.791], [1.436, 8.893, 23.609], [4.307, 7.21, 16.003], [9.494, 8.897, 23.554], [4.243, 5.399, 23.564], [0.752, 6.618, 16.001], [3.733, 7.684, 12.798], [2.411, 2.115, 13.897], [5.674, 9.106, 19.514], [4.591, 0.88, 14.359], [0.506, 2.714, 12.736], [1.685, -0.013, 14.98], [8.694, 7.714, 17.708], [3.239, 7.288, 17.776], [0.764, 0.467, 12.872], [9.428, 2.406, 14.587], [6.151, 5.769, 15.84], [7.561, 1.768, 14.426], [5.187, 4.004, 16.226], [3.675, 5.304, 16.462], [8.813, 2.925, 17.668], [7.379, 5.097, 13.711], [0.978, 4.409, 14.747], [9.628, 7.987, 12.713], [7.073, 8.933, 18.212], [3.348, 3.305, 17.788], [9.79, 8.011, 15.996], [8.764, 4.972, 15.928], [6.678, 2.566, 16.033]]}, "notes_on_the_results": {"known_limit": "Where our DFT code holds a lanthanide's 4f shell in the core, it uses pslibrary's PAW files with an added f projector. That projector was set by agreement with VASP, so a repeat in VASP isn't wholly independent. "}, "run_times": ["melt and quench of 2 cells with the learned potential PET-MAD, 64 runs (167 atoms): 2,183 to 5,127 s each on 4 vCPUs (AMD EPYC, Intel Xeon).", "r²SCAN relaxation in our DFT code, 128 runs (167 atoms): 126 to 1,354 s each on 16 vCPUs (AMD EPYC, Intel Xeon).", "HSE06 single point in our DFT code, 3 runs (167 atoms): 932 to 1,155 s each on 16 vCPUs (Intel Xeon)."]}